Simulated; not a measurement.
{"formula": "Cs2WCl6", "space_group": "Fm-3m", "property": "electric field gradients and quadrupole couplings", "method": {"name": "r²SCAN+U+rVV10 (U = 3 eV on W)", "program": "dft", "known_error": "In our tests on 74 crystals, none a known magnet or with a U, 83 quadrupole couplings lay typically 10% from the measured ones, but small ones can be far off, and in four salts with nearly degenerate d orbitals Fe's Mössbauer splittings were mostly 1.6 to 3 times too large."}, "notes": ["The gradients are for atoms at rest. Vzz is the tensor's principal value of largest size. A coupling is the size of eQVzz/h, for the isotope's tabulated quadrupole moment Q (Stone, IAEA, INDC(NDS)-0833, 2021).", "Spin–orbit coupling is left out, which can move the gradients at and beside W. In our tests it moved some heavy elements' by next to nothing, and Bi's in Bi₂Se₃ by over half.", "We haven't compared a gradient at W with measurement, so the known error doesn't cover it.", "The gradients are those of the magnetic state, whose order, uneven filling of the orbitals or slight distortion can give a site a gradient or an asymmetry that the structure's symmetry forbids. Where it makes a site's atoms differ, the largest is given. An NQR line leaves out the hyperfine field of that order, which would split it.", "The remaining notes are on the crystal's structure and ground state.", "The magnetic orders were compared without spin–orbit coupling, which is strong on W, and can change which is lowest.", "r²SCAN+U+rVV10 can choose the wrong magnetic order, or give one to a crystal that really has none."], "caution": "The crystal's structure or ground state is in some doubt; see the notes after the results.", "structure": {"cell": {"a": 10.206}, "sites": [["Cs", "8c", 0.25, 0.25, 0.25], ["W", "4a", 0, 0, 0], ["Cl", "24e", 0.2354, 0, 0]], "relaxed_in": "r²SCAN+U+rVV10 (U = 3 eV on W)", "starting_structure": "a measured one from the Crystallography Open Database"}, "values": {"sites": {"Cs": {"Vzz_1e21_V_per_m2": 1.1, "asymmetry": 0.0, "isotope": "133Cs", "quadrupole_coupling_size_MHz": 0.091, "highest_NQR_line_MHz": 0.02}, "W": {"Vzz_1e21_V_per_m2": 31.0, "asymmetry": 0.0}, "Cl": {"Vzz_1e21_V_per_m2": 11.8, "asymmetry": 0.31, "Vzz_axis": "along ⟨100⟩ (towards a neighbouring W)", "isotope": "35Cl", "quadrupole_coupling_size_MHz": 23.3, "highest_NQR_line_MHz": 11.8}}}, "ground_state": {"method": "r²SCAN+U+rVV10", "program": "dft", "energy_above_hull_meV_per_atom": 0, "magnetic_order": "antiferromagnetic"}, "notes_on_the_results": {"notes": ["By Löwdin's projections, Cl's p orbital along the axis of Vzz holds 1.68 electrons, and the two across it 1.85 each on average. These counts move charge from anions to cations, so they compare only between sites with like neighbours, and to about 0.03 electron. In our tests an imbalance of under 0.2 electron followed the gradient poorly.", "The remaining notes are on the crystal's structure and ground state.", "The spins lie 7.2 Å or more apart and hardly couple, so they would be paramagnetic at all but the lowest temperatures.", "The electrons with a U may settle in several states, and this is the lowest that a search found in this cell.", "The gap in r²SCAN+U+rVV10 may be too narrow, but a U on Mo or W can also open a gap in a crystal that is really a metal."]}, "run_times": {"this_property": ["r²SCAN+U+rVV10 single point with electric field gradients (18 atoms, 108 k-points, spin-polarised): 29 s on 16 vCPUs (AMD EPYC).", "r²SCAN+U+rVV10 single point (18 atoms, 108 k-points, spin-polarised): 38 s on 16 vCPUs (AMD EPYC).", "Together these used 18 vCPU-minutes."]}}